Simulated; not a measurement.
{"formula": "PdPtAgSb", "space_group": "F-43m", "property": "Mössbauer parameters", "of": {"nucleus": "121Sb"}, "method": {"name": "r²SCAN", "program": "dft", "known_error": "In our tests its isomer shifts missed 16 measured ones by 0.5 mm/s on average, and its quadrupole couplings missed 83 measured ones of various elements, three of them Sb's, by 10% in the median."}, "notes": ["The parameters are for atoms at rest. Velocities are for the γ ray of 37.13 keV.", "The isomer shift is against InSb, from the density at the nucleus by a straight line that is fitted to the measured shifts of 16 sites. In our tests that line put InSb itself at +0.47 mm/s, and not at zero. How well it ranks similar crystals hasn't been tested.", "The values leave out spin–orbit coupling."], "structure": {"cell": {"a": 6.511}, "sites": [["Pd", "4a", 0, 0, 0], ["Pt", "4b", 0.5, 0.5, 0.5], ["Ag", "4c", 0.25, 0.25, 0.25], ["Sb", "4d", 0.75, 0.75, 0.75]], "relaxed_in": "r²SCAN", "starting_structure": "a calculated one from the Alexandria database"}, "values": {"sites": {"Sb": {"isomer_shift_mm_per_s": -0.23, "quadrupole_coupling_mm_per_s": 0}}}, "ground_state": {"method": "r²SCAN", "program": "dft", "energy_above_hull_meV_per_atom": 93, "magnetic_order": "none"}, "notes_on_the_results": {"notes": ["By Löwdin's projections, Sb's valence shell holds 1.69 s and 3.38 p electrons. These counts move charge from anions to cations, so they compare only between sites with like neighbours, and to about 0.03 electron. In a few test crystals an s electron was worth about −19 mm/s of shift, and a p electron +1."]}, "run_times": {"this_property": ["r²SCAN single point with electric field gradients, 2 runs (4 atoms): 23 s (24×24×24 k-mesh) and 26 s (18×18×18 k-mesh) on 4 vCPUs.", "r²SCAN single point (4 atoms, 15×15×15 k-mesh): 19 s on 4 vCPUs (Intel Xeon).", "Together these used 4.5 vCPU-minutes."]}}